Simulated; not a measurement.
{"formula": "Rh7In", "space_group": "Fm-3m", "property": "plasma frequency and Fermi velocity", "method": {"name": "r²SCAN", "program": "The DFT code and BoltzTraP2 26.3.1", "known_error": "In our tests on 28 metals, its plasma frequencies missed the measured ones by 13% in the median and were mostly too high, most of all in the magnets Fe and FeSn, at 1.7 and 2.6 times the measured."}, "notes": ["BoltzTraP2 interpolated the bands from 969 irreducible k-points. The sums over the Fermi surface are at 300 K, without spin–orbit coupling. The plasma frequency is Drude's, unscreened. All electrons are taken to have one mean free path λ, which isn't calculated. Correlations that make electrons heavier are left out."], "values": {"plasma_frequency_eV": 7.2, "rms_fermi_velocity_1e5_m_per_s": 5.36, "resistivity_times_mean_free_path_1e-16_ohm_m2": 5.35}, "structure": {"cell": {"a": 7.715}, "sites": [["Rh", "4a", 0, 0, 0], ["Rh", "24d", 0, 0.25, 0.25], ["In", "4b", 0.5, 0.5, 0.5]], "relaxed_in": "r²SCAN", "starting_structure": "a calculated one from the Alexandria database"}, "ground_state": {"method": "r²SCAN", "program": "dft", "energy_above_hull_meV_per_atom": 30, "magnetic_order": "none"}, "notes_on_the_results": {"notes": ["On their own k-mesh, these sums have 0.99 states per eV and atom at the Fermi level."]}, "run_times": {"this_property": ["r²SCAN single point with band energies, 3 runs (8 atoms, 7×7×7 k-mesh): from 8 s (bands at 35 k-points) to 11 s (bands at 165 k-points) on 4 vCPUs (AMD EPYC), summing to 28 s.", "r²SCAN single point with band energies, 6 runs (8 atoms, 7×7×7 k-mesh): from 8 s (bands at 413 k-points) to 15 s (bands at 969 k-points) on 16 vCPUs (AMD EPYC), summing to 67 s.", "BoltzTraP2, band interpolation and Boltzmann transport, 5 runs (8 atoms): from 7 s (12 bands, 35 irreducible k-points) to 20 s (13 bands, 969 irreducible k-points) on 4 vCPUs (AMD EPYC), summing to 56 s.", "Together these used 23 vCPU-minutes."]}}